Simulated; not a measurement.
{"formula": "NaMnSi2O6", "space_group": "C2/c", "property": "magnetic ordering temperature, exchange couplings and magnons", "method": {"name": "r²SCAN+U (U = 1.7 eV on Mn) fit to collinear orders' energies, with a classical Monte Carlo", "program": "The DFT code and UppASD 6.0.2", "known_error": "On oxides and fluorides with a U it was mostly too low, and came within a quarter of the measured ordering temperature for 7 of 9 in our first test but only 1 of 11 in a second, where it gave 0.1 to 2 times the measured one, and it was far too high for a ferromagnetic iodide."}, "notes": ["The couplings are from the energies of collinear orders, with the relaxed crystal held. 15 runs were made, in cells of up to 40 atoms. The k-meshes have 24 to 48 points.", "The Curie–Weiss temperature is much rougher than an ordering temperature, and can have the wrong sign where couplings compete.", "A coupling's neighbours are the number of such pairs that an atom of its first site has, on average.", "With the same couplings, quantum spins S would have mean-field and Curie–Weiss temperatures (S + 1)/S times as large as these classical ones.", "With a U the couplings and magnons may still be too strong. Classical spins order too low, which can hide that in the temperature.", "The remaining notes are on the crystal's structure and ground state.", "In our tests on oxides, the gap in r²SCAN with a U missed measured ones by 0.5 eV on average, and was about as often too wide as too narrow.", "r²SCAN+U can choose the wrong magnetic order, or give one to a crystal that really has none."], "values": {"curie_temperature_K": 17, "mean_field_temperature_K": 24, "curie_weiss_temperature_K": 24, "model_keeps_the_order": true, "magnon_bandwidth_meV": 5.3, "spin_wave_stiffness_meV_Å2": 12, "exchange_stiffness_pJ_per_m": 0.18, "mean_spins_with_what_they_induce_μB": {"Mn": 4.0}, "chief_couplings": [{"pair": "Mn–Mn", "distance_Å": 3.13, "neighbours": 2, "J_meV": 1.18}, {"pair": "Mn–Mn", "distance_Å": 5.37, "neighbours": 2, "J_meV": 0.04}, {"pair": "Mn–Mn", "distance_Å": 5.52, "neighbours": 2, "J_meV": 0.34}, {"pair": "Mn–Mn", "distance_Å": 6.42, "neighbours": 4, "J_meV": 0.73}, {"pair": "Mn–Mn", "distance_Å": 6.62, "neighbours": 2, "J_meV": 0.05}, {"pair": "Mn–Mn", "distance_Å": 7.5, "neighbours": 2, "J_meV": -0.01}]}, "structure": {"cell": {"a": 9.523, "b": 8.618, "c": 5.369, "beta": 105.1}, "sites": [["Na", "4e", 0, 0.2022, 0.25], ["Mn", "4e", 0, 0.5937, 0.25], ["Si", "8f", 0.2055, 0.0885, 0.7522], ["O", "8f", 0.1183, 0.4234, 0.1636], ["O", "8f", 0.1387, 0.2596, 0.695], ["O", "8f", 0.1435, 0.0082, 0.98]], "relaxed_in": "r²SCAN+U (U = 1.7 eV on Mn)", "starting_structure": "a measured one from the Crystallography Open Database"}, "ground_state": {"method": "r²SCAN+U", "program": "dft", "energy_above_hull_meV_per_atom": 0, "magnetic_order": "ferromagnetic"}, "notes_on_the_results": {"notes": ["They are fitted to E = −Σ J e·e over pairs of unit vectors, so a positive J favours parallel spins. There are 6 couplings, out to 7.5 Å, which take in those of longer bonds. The fit misses the energies by 0.00 meV per spin, where those energies span 5.3 meV per spin.", "All of one atom's couplings add up to: Mn +6.09 meV.", "In the model this order is stable against every small turn, so no spiral, canting or other order lies lower.", "The magnons are from linear spin-wave theory without anisotropy. Their stiffness is the geometric mean of three principal values that run from 5.7 to 20 meV Å²."]}, "run_times": {"this_property": ["r²SCAN+U single point, 2 runs (20 atoms, 48 k-points, spin-polarised): 19 to 25 s each on 4 vCPUs (AMD EPYC).", "r²SCAN+U single point, 13 runs (40 atoms, spin-polarised): from 9 s (3×3×3 k-mesh) to 21 s (24 k-points) on 16 vCPUs (AMD EPYC), summing to 3.3 min.", "UppASD, classical Heisenberg Monte Carlo temperature scan with the model's ground state and spin waves (2 spins and 14 couplings per cell, supercells of some thousands of spins): 37 s on 16 vCPUs (AMD EPYC).", "Together these used 66 vCPU-minutes."]}}